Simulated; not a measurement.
{"material": "amorphous P₀.₉Be₀.₁O₂.₃₅ on 3C-SiC", "family": "amorphous insulators on silicon, germanium and other cubic channels", "design": {"channel": "3C-SiC", "host": "P", "guest": "Be", "share": 0.1, "nitrogen": 0}, "what": "one cell of amorphous P₀.₉Be₀.₁O₂.₃₅", "formula": "Be3O78P30", "method": "Quenched from the melt with the learned potential PET-MAD, which also gave the vibrations, and relaxed with its cell in r²SCAN (our DFT code). The gap with vibrations is from one snapshot, so its difference from the gap at rest is noisy. A gap is at Γ. It passes over one filled level for every 20 anions, and up to as many empty ones that are spread over fewer than ten atoms. The optical permittivity is from r²SCAN in VASP.", "check_against_measurements": {"summary": "This method failed its check, against internal photoemission from one group on 12 channels and photoemission from seven groups on silicon. Between channels, a change in the insulator's conduction edge over the channel's valence edge was 0.68 eV off (root mean square), where 0.5 was allowed and predicting no change gives 0.70. A change of insulator was 0.69 eV off for electrons, against 0.64, and 0.87 for holes, against 0.92. Without silica, both were about twice as far off as predicting no change. Against internal photoemission, the conduction edges of insulators other than silica lay 0.5 eV too low on silicon, on average, and 0.5 eV too high on germanium. Barriers for holes were 0.7 eV too high on average, and Al₂O₃'s and HfO₂'s on silicon 0.9 to 2.3 eV too high. Nine of the alloy channels weren't compared, SiGe among them. The channel's gap, which the barrier for electrons subtracts, is unchecked, as are the density, the permittivity and the bonds.", "properties": {}}, "caveats": ["By our own rule, a cell is partly crystallised if its cations' strongest Bragg peak is over half a perfect crystal's. Glassy ones have 0.15 to 0.4 of it, and some lie between.", "The hybrid's gaps of these glasses can miss those of real films by about 2 eV either way. Silica's is 9.9 eV against a measured 8.9 (Afanas'ev and Stesmans, 2000)."], "quench_ps": 14.4, "partly_crystallised": false, "density_g_cm3": 1.985, "optical_permittivity_zz": 2.021, "gap_ev": {"r2scan": 5.561, "hse06": 6.707, "dielectric_dependent_pbe0": 10.117, "dielectric_dependent_pbe0_with_vibrations": 9.909}, "cations": {"Be": {"anions_around": 4.0, "median_bond_angstrom": 1.65}, "P": {"anions_around": 4.0, "median_bond_angstrom": 1.573}}, "largest_force_left_ev_angstrom": 0.037, "structure_from_learned_potential": {"lattice_angstrom": [[12.509, 0.0, 0.0], [0.0, 12.509, 0.0], [0.0, 0.0, 12.509]], "sites_fractional": [["P", 0.4661, 0.8919, 0.3886], ["O", 0.4728, 0.9661, 0.7798], ["O", 0.3311, 0.6893, 0.5146], ["P", 0.2696, 0.8216, 0.2884], ["P", 0.9848, 0.2029, 0.3546], ["O", 0.5236, 0.1112, 0.1706], ["O", 0.6289, 0.2414, 0.0149], ["P", 0.0093, 0.1608, 0.758], ["P", 0.667, 0.9948, 0.6024], ["O", 0.1539, 0.6978, 0.0545], ["P", 0.9776, 0.2561, 0.9711], ["O", 0.9858, 0.3806, 0.9805], ["O", 0.0894, 0.3995, 0.5825], ["P", 0.7921, 0.085, 0.7942], ["P", 0.5612, 0.4753, 0.898], ["P", 0.1086, 0.2757, 0.1679], ["O", 0.8898, 0.337, 0.5685], ["O", 0.5562, 0.2862, 0.2907], ["P", 0.3931, 0.6116, 0.8212], ["O", 0.0826, 0.3875, 0.1813], ["O", 0.7484, 0.0457, 0.6801], ["O", 0.2932, 0.3761, 0.021], ["O", 0.6, 0.6816, 0.5796], ["P", 0.6505, 0.1377, 0.9707], ["O", 0.6355, 0.9079, 0.8842], ["O", 0.4807, 0.472, 0.9876], ["Be", 0.3539, 0.4829, 0.9983], ["O", 0.0766, 0.1994, 0.2657], ["O", 0.2477, 0.1135, 0.4962], ["O", 0.5354, 0.0778, 0.9345], ["O", 0.0264, 0.6088, 0.1879], ["O", 0.4266, 0.3692, 0.4236], ["O", 0.0102, 0.4765, 0.8017], ["O", 0.0788, 0.5468, 0.4365], ["O", 0.7906, 0.6539, 0.0389], ["P", 0.0345, 0.6499, 0.0806], ["O", 0.3939, 0.9881, 0.4307], ["O", 0.5059, 0.566, 0.8113], ["O", 0.4164, 0.2877, 0.1471], ["O", 0.4354, 0.1658, 0.7371], ["P", 0.9782, 0.9631, 0.3534], ["O", 0.9845, 0.0843, 0.3965], ["O", 0.263, 0.9197, 0.228], ["O", 0.5398, 0.2122, 0.4895], ["O", 0.7064, 0.0093, 0.4913], ["P", 0.4809, 0.2074, 0.2177], ["O", 0.4462, 0.8988, 0.96], ["O", 0.8839, 0.2489, 0.3231], ["O", 0.5289, 0.7209, 0.0295], ["O", 0.3937, 0.5018, 0.5672], ["P", 0.7584, 0.5359, 0.0075], ["O", 0.5582, 0.0507, 0.621], ["O", 0.5963, 0.3842, 0.836], ["Be", 0.7558, 0.9153, 0.4204], ["O", 0.3659, 0.0018, 0.6265], ["O", 0.8639, 0.9276, 0.3703], ["P", 0.0016, 0.3096, 0.5646], ["O", 0.6566, 0.5532, 0.9354], ["O", 0.9649, 0.7478, 0.0476], ["O", 0.0563, 0.2191, 0.0626], ["O", 0.3296, 0.7738, 0.0455], ["O", 0.8, 0.8502, 0.0151], ["O", 0.0437, 0.9133, 0.4548], ["P", 0.1438, 0.4886, 0.5113], ["O", 0.5083, 0.8414, 0.4964], ["O", 0.8736, 0.7264, 0.8656], ["O", 0.2278, 0.2414, 0.1556], ["O", 0.0295, 0.9443, 0.2513], ["O", 0.4032, 0.7314, 0.8655], ["P", 0.6201, 0.7856, 0.5339], ["P", 0.4388, 0.7738, 0.9808], ["P", 0.2665, 0.6798, 0.1028], ["P", 0.8535, 0.7496, 0.9777], ["O", 0.4075, 0.1904, 0.3261], ["O", 0.3325, 0.3084, 0.6004], ["P", 0.3029, 0.0142, 0.5157], ["O", 0.3804, 0.8062, 0.3496], ["O", 0.5472, 0.9221, 0.3121], ["P", 0.1368, 0.8362, 0.4845], ["O", 0.2053, 0.5518, 0.6055], ["P", 0.9678, 0.4845, 0.9087], ["O", 0.6515, 0.8742, 0.6301], ["O", 0.8795, 0.1651, 0.755], ["O", 0.8724, 0.208, 0.9741], ["P", 0.4537, 0.0608, 0.6949], ["O", 0.2657, 0.7112, 0.2234], ["O", 0.1809, 0.7935, 0.3724], ["P", 0.3205, 0.603, 0.5902], ["O", 0.3166, 0.5475, 0.885], ["O", 0.1105, 0.7554, 0.5619], ["O", 0.3503, 0.639, 0.7077], ["O", 0.8448, 0.5051, 0.9165], ["O", 0.0386, 0.2323, 0.8594], ["O", 0.7512, 0.4624, 0.0959], ["O", 0.041, 0.2306, 0.6581], ["P", 0.3483, 0.3903, 0.5209], ["O", 0.7134, 0.0479, 0.0193], ["O", 0.698, 0.1479, 0.8428], ["O", 0.7033, 0.806, 0.4485], ["P", 0.3182, 0.2664, 0.0636], ["P", 0.489, 0.2599, 0.3973], ["Be", 0.7513, 0.9452, 0.9538], ["O", 0.3157, 0.5743, 0.0899], ["O", 0.333, 0.1743, 0.9948], ["O", 0.0546, 0.0548, 0.7565], ["O", 0.2341, 0.9099, 0.5238], ["O", 0.2442, 0.4288, 0.4568], ["O", 0.8297, 0.9922, 0.8562], ["O", 0.0447, 0.2572, 0.4563], ["O", 0.0258, 0.5699, 0.9823], ["P", 0.5311, 0.9631, 0.8918]]}, "structure_after_r2scan": {"lattice_angstrom": [[11.53, -0.081, 0.494], [-0.081, 13.015, -0.086], [0.494, -0.086, 12.309]], "sites_fractional": [["P", 0.4933, 0.8996, 0.3962], ["O", 0.4532, 0.9704, 0.7845], ["O", 0.3516, 0.6883, 0.5019], ["P", 0.3061, 0.8229, 0.2698], ["P", 0.9574, 0.1983, 0.3831], ["O", 0.485, 0.0951, 0.1729], ["O", 0.6171, 0.2192, 0.0265], ["P", 0.0456, 0.1735, 0.7647], ["P", 0.6758, 0.0116, 0.6105], ["O", 0.128, 0.6726, 0.1376], ["P", 0.9754, 0.2637, 0.9793], ["O", 0.9839, 0.3839, 0.989], ["O", 0.0698, 0.4138, 0.5741], ["P", 0.8093, 0.0794, 0.7954], ["P", 0.5655, 0.4696, 0.8658], ["P", 0.0836, 0.2836, 0.1869], ["O", 0.8731, 0.3208, 0.6166], ["O", 0.5683, 0.2595, 0.2745], ["P", 0.3891, 0.6044, 0.809], ["O", 0.0444, 0.3874, 0.2081], ["O", 0.7789, 0.0508, 0.6746], ["O", 0.2872, 0.373, 0.0156], ["O", 0.5886, 0.7125, 0.6216], ["P", 0.6414, 0.1193, 0.9789], ["O", 0.6292, 0.9052, 0.8787], ["O", 0.4833, 0.4741, 0.9672], ["Be", 0.3475, 0.4795, 0.9923], ["O", 0.0465, 0.2017, 0.2778], ["O", 0.2471, 0.1138, 0.4955], ["O", 0.5173, 0.0616, 0.9471], ["O", 0.9281, 0.5861, 0.1767], ["O", 0.4576, 0.3662, 0.4243], ["O", 0.0694, 0.4655, 0.8116], ["O", 0.0869, 0.5376, 0.4105], ["O", 0.7751, 0.6576, 0.0113], ["P", 0.0059, 0.6336, 0.0946], ["O", 0.4076, 0.9923, 0.4187], ["O", 0.5017, 0.5461, 0.7783], ["O", 0.4207, 0.2841, 0.1349], ["O", 0.3943, 0.1613, 0.7571], ["P", 0.9781, 0.9741, 0.3509], ["O", 0.9681, 0.0833, 0.4173], ["O", 0.3077, 0.8998, 0.1866], ["O", 0.5303, 0.1898, 0.4765], ["O", 0.7069, 0.0189, 0.4928], ["P", 0.4679, 0.2005, 0.2091], ["O", 0.4195, 0.8822, 0.9543], ["O", 0.8424, 0.2374, 0.3738], ["O", 0.5159, 0.7251, 0.0365], ["O", 0.4069, 0.5073, 0.5533], ["P", 0.7556, 0.5423, 0.977], ["O", 0.5721, 0.08, 0.655], ["O", 0.6043, 0.3764, 0.8099], ["Be", 0.7317, 0.9219, 0.4023], ["O", 0.3755, 0.0097, 0.6186], ["O", 0.8562, 0.9342, 0.3457], ["P", 0.9955, 0.3114, 0.5848], ["O", 0.6683, 0.5515, 0.8859], ["O", 0.9682, 0.735, 0.0418], ["O", 0.0426, 0.2286, 0.0778], ["O", 0.2954, 0.7403, 0.025], ["O", 0.8021, 0.8453, 0.0063], ["O", 0.0325, 0.9131, 0.4511], ["P", 0.1435, 0.4875, 0.4946], ["O", 0.5049, 0.8532, 0.5104], ["O", 0.9014, 0.7341, 0.8494], ["O", 0.2163, 0.2635, 0.1734], ["O", 0.0591, 0.9757, 0.2544], ["O", 0.4204, 0.717, 0.8529], ["P", 0.6214, 0.804, 0.5608], ["P", 0.4251, 0.7619, 0.9737], ["P", 0.2609, 0.6607, 0.1194], ["P", 0.8606, 0.7491, 0.9632], ["O", 0.3848, 0.2084, 0.3248], ["O", 0.3362, 0.3245, 0.6071], ["P", 0.3068, 0.02, 0.5135], ["O", 0.4204, 0.8188, 0.334], ["O", 0.6061, 0.9257, 0.3373], ["P", 0.1368, 0.845, 0.4744], ["O", 0.1997, 0.5575, 0.5852], ["P", 0.9996, 0.4818, 0.913], ["O", 0.6449, 0.8997, 0.6473], ["O", 0.9065, 0.16, 0.7663], ["O", 0.8615, 0.2172, 0.9754], ["P", 0.441, 0.0688, 0.7083], ["O", 0.3074, 0.706, 0.2261], ["O", 0.2003, 0.8182, 0.3571], ["P", 0.3269, 0.6051, 0.5766], ["O", 0.3047, 0.5509, 0.8865], ["O", 0.1079, 0.7583, 0.5431], ["O", 0.3383, 0.6344, 0.7007], ["O", 0.8727, 0.5166, 0.9008], ["O", 0.0611, 0.2377, 0.8732], ["O", 0.726, 0.4706, 0.0634], ["O", 0.0688, 0.2532, 0.67], ["P", 0.3621, 0.3952, 0.519], ["O", 0.7085, 0.0341, 0.0236], ["O", 0.6992, 0.1321, 0.8482], ["O", 0.7161, 0.8152, 0.4711], ["P", 0.3075, 0.2701, 0.0642], ["P", 0.4914, 0.2501, 0.3891], ["Be", 0.753, 0.9379, 0.9496], ["O", 0.3062, 0.5573, 0.0979], ["O", 0.3052, 0.1761, 0.0002], ["O", 0.1109, 0.0799, 0.7511], ["O", 0.2326, 0.918, 0.5247], ["O", 0.2548, 0.422, 0.4494], ["O", 0.8449, 0.9875, 0.8525], ["O", 0.0324, 0.2545, 0.4725], ["O", 0.0541, 0.563, 0.993], ["P", 0.514, 0.9548, 0.8929]]}, "run_times": ["r²SCAN and HSE06 on the channel's crystal in our DFT code (8 atoms): 9 s on 16 vCPUs (AMD EPYC).", "melt, quench and vibrations of the glass with PET-MAD, 6 runs (111 atoms): 2,405 to 2,596 s each on 4 vCPUs (AMD EPYC).", "r²SCAN relaxation of the glass in our DFT code, 5 runs (111 atoms): 240 to 1,753 s each on 16 vCPUs (AMD EPYC, Intel Xeon).", "levels of the glass in our DFT code, once with HSE06 and twice with dielectric-dependent PBE0, 5 runs (111 atoms): 242 to 491 s each on 16 vCPUs (AMD EPYC).", "r²SCAN relaxation of the glass in our DFT code, with no result: 1,080 s on 16 vCPUs (AMD EPYC).", "melt and quench of the insulator on the channel with PET-MAD, 10 runs (240 atoms): 577 to 1,765 s each on 16 vCPUs (AMD EPYC, Intel Xeon).", "r²SCAN relaxation of the stack in our DFT code, 10 runs (240 atoms): 117 to 576 s each on 16 vCPUs (AMD EPYC, Intel Xeon)."]}